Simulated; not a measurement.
{"formula": "LaBO3", "space_group": "P2_1/m", "property": "large polarons", "method": {"name": "r²SCAN, by Fröhlich's model and Feynman's solution of it, from the band masses, the Born charges and the vibrations at Γ", "program": "dft", "known_error": "In our tests on six simple semiconductors and halides, the electrons' coupling lay within 20% of the value that follows from measurements in five (listed by Devreese, arXiv:cond-mat/0004497) and was half of it in CuCl (whose measured phonon we took from memory), and holes, edges of d or f bands and compounds of Pb, Bi or Po weren't tested."}, "notes": ["Masses are in electron masses, at the polar phonons' energy from each band edge, and α is the Fröhlich coupling. The model leaves out short-range forces, which can trap a carrier whatever its α.", "Here k is in the reciprocal vectors of the cell that is given.", "The remaining notes are on the crystal's structure and ground state.", "A real form can lie above another if it is made at high pressure or temperature. DFT can also misrank two forms, as r²SCAN puts rutile above anatase, and hcp Co above bcc.", "The gap in r²SCAN is typically 20 to 30% too narrow, by our tests."], "values": {"electron_frohlich_coupling": 5.96, "electron_polaron_binding_meV": null, "electron_polaron_mass_m_e": null, "hole_frohlich_coupling": 4.55, "hole_polaron_binding_meV": 271, "hole_polaron_mass_m_e": 5.7, "mean_longitudinal_polar_phonon_meV": 56}, "structure": {"cell": {"a": 4.188, "b": 5.09, "c": 6.339, "beta": 107.87}, "sites": [["La", "2e", 0.12, 0.25, 0.2756], ["B", "2e", 0.4974, 0.25, 0.753], ["O", "2e", 0.8264, 0.25, 0.8836], ["O", "4f", 0.3421, 0.0173, 0.6721]], "relaxed_in": "r²SCAN", "starting_structure": "a measured one from the Crystallography Open Database"}, "ground_state": {"method": "r²SCAN", "program": "dft", "energy_above_hull_meV_per_atom": 16, "magnetic_order": "none"}, "notes_on_the_results": {"notes": ["ε∞ is 3.49 and ε₀ is 14.0, and 1/ε∞ − 1/ε₀, as a mean over directions, is 0.215. The longitudinal polar modes that screen most lie between 38 and 167 meV. One mean stands for them only roughly.", "Electrons, at a point near k = (0.11, 0, −0.08): the conductivity mass is 3.0, and α uses ⟨√m⟩² = 3.0. Summed over the polar modes, α is 5.96, and with a mean phonon of 57 meV the length √(ħ/2mω) is 4.8 Å. The polaron is bound by 376 meV, and its mass is 26. With the band's anisotropy, the coupling adds to the polaron's mass, to first order, as α = 6.88 would in a round band. By direction and band, the masses run from about 1.7 to 9.5 or more, so one mass stands for them only roughly. The polaron's binding and mass count as no value, since so strongly coupled a carrier may well trap itself and hop, which a large polaron's model doesn't describe.", "Holes, at the zone-boundary point k = (0.5, 0, 0): the conductivity mass is 1.5, and α uses ⟨√m⟩² = 1.7. Summed over the polar modes, α is 4.55, and with a mean phonon of 56 meV the length √(ħ/2mω) is 6.4 Å. The polaron is bound by 271 meV, and its mass is 5.7. With the band's anisotropy, the coupling adds to the polaron's mass, to first order, as α = 5.21 would in a round band. By direction and band, the masses run from about 1.0 to 6.1 or more, so one mass stands for them only roughly.", "Each band within 0.12 eV of an edge is calculated out to 0.4 Å⁻¹ from it, and interpolated smoothly between the calculated directions. The conductivity mass is from the carriers' mean squared speed in those bands, by Boltzmann's weights. Their kT is set to two fifths of the phonons' energy, so that a parabolic band's current would be carried at that energy.", "For the coupling and the range of masses, a band is taken as a parabola in each direction, which understates α and the polaron's mass where it flattens further out. Where it doesn't reach the phonons' energy, the parabola is fitted where it comes nearest to that, and is rough. In the coupling, a split-off band counts by its Boltzmann factor at 300 K, or is left out if it's over 0.04 eV away and flat in some direction. A polaron's mass is the conductivity mass times the factor that Feynman's whole solution gives for the ellipsoid that best fits its band.", "The remaining notes are on the crystal's structure and ground state.", "The crystal lies 16 meV per atom above another structure of this formula, a measured one (COD 2208746) in space group Pnma."]}, "run_times": {"this_property": ["r²SCAN DFPT Γ-point phonons, permittivity and Born charges with their ground state (10 atoms, 72 k-points, further k-points of its own for the field's response): 13 s on 16 vCPUs (AMD EPYC).", "r²SCAN single point with band energies (10 atoms, 72 k-points, bands at 197 k-points): 7 s on 16 vCPUs (AMD EPYC).", "r²SCAN single point with band energies, 2 runs (10 atoms, 72 k-points): 10 s (bands at 1 k-point) and 11 s (bands at 105 k-points) on 4 vCPUs (AMD EPYC).", "Together these used 6.7 vCPU-minutes."]}}